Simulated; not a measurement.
{"material": "amorphous Zr₀.₉Hf₀.₁O₂ on Si", "family": "amorphous insulators on silicon, germanium and other cubic channels", "design": {"channel": "Si", "host": "Zr", "guest": "Hf", "share": 0.1, "nitrogen": 0}, "what": "band alignment of amorphous Zr₀.₉Hf₀.₁O₂ and Si(001), as the mean of 10 stacks", "method": "A stack is periodic, with two abrupt interfaces on Si(001), and has no native oxide, interlayer, hydrogen or fixed charge. The insulator has just enough extra anions to take the electrons of the faces' cut bonds. The insulator was melted and quenched between the faces by the learned potential PET-MAD, with every mass set to 25 u, under restraints that keep the channel whole, its back bonds free of anions, the anions apart and the film unpolarised. Then r²SCAN relaxed it for up to about eight steps at one k-point, with the channel's inner planes held, and lined up the two sides by the potentials at their atoms. The insulator's edges are medians over 6 cells of the glass alone, which PET-MAD quenched and r²SCAN relaxed. They are from PBE0 with 1/ε∞ of exact exchange, in one snapshot of PET-MAD's zero-point and 300 K vibrations. The channel's edges are HSE06's at r²SCAN's lattice, with the valence edge raised as spin–orbit coupling raises r²SCAN's. The code is our DFT code, but for the channel's lattice and spin–orbit shift and the glass's ε∞, which are VASP's. The optical permittivity is from r²SCAN in VASP.", "check_against_measurements": {"summary": "This method failed its check, against internal photoemission from one group on 12 channels and photoemission from seven groups on silicon. Between channels, a change in the insulator's conduction edge over the channel's valence edge was 0.68 eV off (root mean square), where 0.5 was allowed and predicting no change gives 0.70. A change of insulator was 0.69 eV off for electrons, against 0.64, and 0.87 for holes, against 0.92. Without silica, both were about twice as far off as predicting no change. Against internal photoemission, the conduction edges of insulators other than silica lay 0.5 eV too low on silicon, on average, and 0.5 eV too high on germanium. Barriers for holes were 0.7 eV too high on average, and Al₂O₃'s and HfO₂'s on silicon 0.9 to 2.3 eV too high. Nine of the alloy channels weren't compared, SiGe among them. The channel's gap, which the barrier for electrons subtracts, is unchecked, as are the density, the permittivity and the bonds.", "properties": {}}, "caveats": ["The potential feels no long-range field, and it sets where the ions near the interface end up, and so the interface's dipole. Melting eight pairs again in r²SCAN moved their mean barriers by up to 0.7 eV, and the standard errors leave that out.", "A stack has a gap if r²SCAN gives it over 0.3 eV at its one k-point. The others are averaged in, and the mean is unsound if they are the majority.", "By our own rule, a cell is partly crystallised if its cations' strongest Bragg peak is over half a perfect crystal's. Glassy ones have 0.15 to 0.4 of it, and some lie between.", "The hybrid's gaps of these glasses can miss those of real films by about 2 eV either way. Silica's is 9.9 eV against a measured 8.9 (Afanas'ev and Stesmans, 2000)."], "why_null": "On silicon, melts by this potential put the conduction edges of Al₂O₃, AlN and ZrO₂ 0.9 to 1.7 eV below those from internal photoemission, so such melts' barriers are left null where the cations are mostly Al or mostly Zr.", "against_photoemission": "This very pair wasn't compared. In the check's ZrO₂ on Si, the insulator's conduction edge over the channel's valence edge is 0.57 eV below the median of 3 series of measurements (whose values span 1.0 eV), and the barrier for holes is 0.30 eV above the median of 3 series of measurements (whose values span 0.6 eV). This design may miss by another amount.", "percent_of_stacks_with_a_gap": 100.0, "channel_gap_ev": 1.117, "values": {"electron_barrier_ev": null, "hole_barrier_ev": null, "insulator_gap_ev": 5.576, "density_g_cm3": 5.627, "optical_permittivity": 4.476}, "standard_errors_of_sampling": {"electron_barrier_ev": null, "hole_barrier_ev": null, "insulator_gap_ev": 0.116, "density_g_cm3": 0.058, "optical_permittivity": 0.028}, "standard_deviation_between_stacks_ev": 0.287, "with_the_glass_edges_from": {"r2scan": {"electron_barrier_ev": null, "hole_barrier_ev": null}, "hse06": {"electron_barrier_ev": null, "hole_barrier_ev": null}, "dielectric_dependent_pbe0_at_rest": {"electron_barrier_ev": null, "hole_barrier_ev": null}}, "partly_crystallised_but_counted_with_the_rest": {"stacks": "0 of 10", "cells_of_the_glass": "1 of 6"}, "definitions": "The barrier for holes is the channel's valence edge less the insulator's, and that for electrons is the insulator's conduction edge less the channel's. By our own rule, the glass's valence edge passes over one filled level for every 20 anions, which in oxides usually puts it 0.2 to 0.7 eV under the highest, and with nitrogen can put it further. Its conduction edge passes over up to as many empty levels that are spread over fewer than ten atoms.", "run_times": ["r²SCAN and HSE06 on the channel's crystal in our DFT code (8 atoms): 26 s on 16 vCPUs (Intel Xeon).", "melt, quench and vibrations of the glass with PET-MAD, 6 runs (99 atoms): 2,124 to 2,845 s each on 4 vCPUs (AMD EPYC).", "r²SCAN relaxation of the glass in our DFT code, 6 runs (99 atoms): 138 to 307 s each on 16 vCPUs (AMD EPYC).", "levels of the glass in our DFT code, once with HSE06 and twice with dielectric-dependent PBE0, 6 runs (99 atoms): 221 to 571 s each on 16 vCPUs (AMD EPYC, Intel Xeon).", "melt and quench of the insulator on the channel with PET-MAD, 10 runs (215 atoms): 540 to 1,748 s each on 16 vCPUs (AMD EPYC, Intel Xeon).", "r²SCAN relaxation of the stack in our DFT code, 10 runs (215 atoms): 128 to 600 s each on 16 vCPUs (AMD EPYC, Intel Xeon)."]}